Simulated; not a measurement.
{"formula": "ZnInF3", "space_group": "Cmcm", "property": "orbital make-up of the electronic states", "method": {"name": "r²SCAN+rVV10, with Löwdin's projections of the states", "program": "our DFT code", "known_error": "In our tests on 61 crystals, our DFT code and VASP agreed within 0.05 eV on a centre and 1 point on a share nine times in ten, but another choice of orbitals often changes a share by 10 to 60% of itself, and typically moves a centre by 0.1 eV, or by 0.3 for an early metal's d and 0.7 for a metal's p."}, "notes": ["Our DFT code projects the states on free atoms' orbitals, made orthogonal by Löwdin's method, and our own script averages over energy, so counts and shares are approximate.", "A shell's centre is the mean energy of the middle 80% of its filled states, over all its element's atoms, and its marks are the means around their 10% and 90% points. Its count includes its share of the bonds, so a formally empty shell has one too.", "What a shell has below the lowest energy that is counted, as in the 2s bands of N, O and F, is left out, so its count can be short.", "In our tests against measurement (in arXiv:1505.05245 and arXiv:2007.11150), r²SCAN put the d states of Zn and Cd 1.6 to 3.2 eV too high.", "Energies are from the valence-band top, and states are counted down to −12 eV, or −17 for Zn 3d and In 5s. A shell may have gaps between its marks, so its centre is a mean and needn't be a level. Weight in a distant band can pull a mark far out, and the centre too.", "The shares of the highest filled and the lowest empty state are means over any states that are degenerate with them. Those within 0.3 eV can differ, since a flatter band nearby can outweigh that state.", "The rest of the states lies in shells that aren't named, such as most elements' outer s, or in no orbital, as between the atoms. Most metals' empty p shells aren't projected on, so their neighbours' counts and shares take in part of that weight.", "These states are calculated without spin–orbit coupling, which would split In 5p."], "caution": "The crystal's structure or ground state is in some doubt; see the notes after the results.", "structure": {"cell": {"a": 3.033, "b": 12.036, "c": 7.933}, "sites": [["Zn", "4a", 0, 0, 0], ["In", "4c", 0, 0.2834, 0.25], ["F", "4c", 0, 0.9673, 0.25], ["F", "8f", 0, 0.3876, 0.514]], "relaxed_in": "r²SCAN+rVV10", "starting_structure": "a calculated one from the Alexandria database"}, "values": {"filled_shells": {"Zn 3d": {"electrons_per_atom": 10.0, "centre_eV": -6.09, "lower_mark_eV": -7.7, "upper_mark_eV": -4.0}, "In 5s": {"electrons_per_atom": 1.4, "centre_eV": -3.55, "lower_mark_eV": -7.6, "upper_mark_eV": -0.7}, "In 5p": {"electrons_per_atom": 0.8, "centre_eV": -4.13, "lower_mark_eV": -7.5, "upper_mark_eV": -0.9}, "F 2p": {"electrons_per_atom": 5.7, "centre_eV": -5.83, "lower_mark_eV": -7.8, "upper_mark_eV": -3.8}}, "shares_within_0.3_eV_of_the_valence_band_top_percent": {"In 5s": 70, "In 5p": 18, "F 2p": 11, "the rest": 1}, "shares_within_0.3_eV_of_the_conduction_band_bottom_percent": {"In 5p": 74, "In 5s": 14, "F 2p": 9, "the rest": 3}, "shares_of_the_highest_filled_state_percent": {"In 5s": 85, "F 2p": 10, "In 5p": 4, "the rest": 1}, "shares_of_the_lowest_empty_state_percent": {"In 5p": 84, "F 2p": 9, "In 5s": 2, "the rest": 4}}, "ground_state": {"method": "r²SCAN+rVV10", "program": "our DFT code", "energy_above_hull_meV_per_atom": 62, "magnetic_order": "none"}, "notes_on_the_results": {"notes": ["The remaining notes are on the crystal's structure and ground state.", "In r²SCAN+rVV10, a gap as narrow as this crystal's is often half the real one, or less."]}, "run_times": {"this_property": ["Our DFT code, r²SCAN+rVV10 single point with density of states (10 atoms, 400 k-points, 2,527-point k-mesh for the density of states): 20 s on 16 vCPUs (AMD EPYC)."]}}